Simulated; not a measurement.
{"formula": "Gd3ScO6", "space_group": "Cmc2_1", "property": "infrared spectrum", "method": {"name": "r²SCAN, from the harmonic vibrations at Γ and the Born charges, with those charges from Berry phases, and with the electronic permittivity in HSE06", "program": "dft", "known_error": "In our tests of r²SCAN on 200 measured infrared and Raman lines of 41 crystals, half of the frequencies were within 1.6% and nine in ten within 7%, soft ones worst, but no intensity was compared with a measurement; none of those tests was on a magnet."}, "notes": ["In our tests HSE06's electronic permittivity was 5% below the measured one in MnO, and 7 to 25% below PBEsol+U's in four oxides.", "By symmetry, the optical modes are 13A2, seen in Raman spectra alone; and 16A1 + 12B1 + 16B2, seen in both Raman and infrared spectra.", "Only a few kinds of bond are examined in naming a mode's motion, so it may also stretch others.", "The lines are at their harmonic, transverse frequencies. Stability away from Γ wasn't calculated. Intensities are areas, averaged over directions and for a mole of the formula as it's written. A relative one has the largest as 100, and is null where symmetry forbids the line. Brackets give the direction of the field that is absorbed. Only the main shares of the kinetic energy are given.", "The remaining notes are on the crystal's structure and ground state.", "The gap in r²SCAN is typically 20 to 30% too narrow, by our tests.", "r²SCAN can choose the wrong magnetic order, or give one to a crystal that really has none."], "caution": "The crystal's structure or ground state is in some doubt; see the notes after the results.", "structure": {"cell": {"a": 9.063, "b": 11.091, "c": 5.597}, "sites": [["Gd", "4a", 0, 0.1033, 0], ["Gd", "8b", 0.1993, 0.3877, 0.0514], ["Sc", "4a", 0, 0.3392, 0.5671], ["O", "4a", 0, 0.2777, 0.2264], ["O", "4a", 0, 0.4827, 0.8234], ["O", "8b", 0.1548, 0.25, 0.7412], ["O", "8b", 0.1599, 0.0135, 0.2743]], "relaxed_in": "r²SCAN", "starting_structure": "a calculated one from the Open Quantum Materials Database"}, "values": {"infrared_active_lines": 44, "strongest_line_cm-1": 324, "its_intensity_km_per_mol": 1540, "total_intensity_km_per_mol": 8825, "highest_polar_longitudinal_frequency_cm-1": 683, "lines": [{"frequency_cm-1": 75, "symmetry": "A2", "relative_intensity": null, "raman_active": true, "kinetic_energy": "Gd 84%"}, {"frequency_cm-1": 86, "symmetry": "A1 (∥ c)", "relative_intensity": 0, "raman_active": true, "kinetic_energy": "Gd 63%, Sc 19%, O 18%"}, {"frequency_cm-1": 90, "symmetry": "B1 (∥ a)", "relative_intensity": 0, "raman_active": true, "kinetic_energy": "Gd 94%"}, {"frequency_cm-1": 97, "symmetry": "A2", "relative_intensity": null, "raman_active": true, "kinetic_energy": "Gd 92%"}, {"frequency_cm-1": 101, "symmetry": "B2 (∥ b)", "relative_intensity": 1, "raman_active": true, "kinetic_energy": "Gd 92%"}, {"frequency_cm-1": 104, "symmetry": "A1 (∥ c)", "relative_intensity": 3, "raman_active": true, "kinetic_energy": "Gd 81%"}, {"frequency_cm-1": 119, "symmetry": "B2 (∥ b)", "relative_intensity": 0, "raman_active": true, "kinetic_energy": "Gd 91%"}, {"frequency_cm-1": 119, "symmetry": "B1 (∥ a)", "relative_intensity": 0, "raman_active": true, "kinetic_energy": "Gd 88%"}, {"frequency_cm-1": 122, "symmetry": "A1 (∥ c)", "relative_intensity": 0, "raman_active": true, "kinetic_energy": "Gd 98%"}, {"frequency_cm-1": 130, "symmetry": "A2", "relative_intensity": null, "raman_active": true, "kinetic_energy": "Gd 89%"}, {"frequency_cm-1": 144, "symmetry": "A2", "relative_intensity": null, "raman_active": true, "kinetic_energy": "Gd 93%"}, {"frequency_cm-1": 161, "symmetry": "B2 (∥ b)", "relative_intensity": 0, "raman_active": true, "kinetic_energy": "Gd 77%"}, {"frequency_cm-1": 164, "symmetry": "B1 (∥ a)", "relative_intensity": 15, "raman_active": true, "kinetic_energy": "Gd 62%, O 34%"}, {"frequency_cm-1": 173, "symmetry": "B2 (∥ b)", "relative_intensity": 0, "raman_active": true, "kinetic_energy": "Gd 95%"}, {"frequency_cm-1": 175, "symmetry": "A1 (∥ c)", "relative_intensity": 4, "raman_active": true, "kinetic_energy": "O 48%, Gd 30%, Sc 22%"}, {"frequency_cm-1": 203, "symmetry": "A2", "relative_intensity": null, "raman_active": true, "kinetic_energy": "O 76%, Sc 18%"}, {"frequency_cm-1": 203, "symmetry": "B2 (∥ b)", "relative_intensity": 29, "raman_active": true, "kinetic_energy": "O 38%, Sc 35%, Gd 27%"}, {"frequency_cm-1": 206, "symmetry": "A1 (∥ c)", "relative_intensity": 17, "raman_active": true, "kinetic_energy": "Gd 54%, O 40%"}, {"frequency_cm-1": 213, "symmetry": "B1 (∥ a)", "relative_intensity": 18, "raman_active": true, "kinetic_energy": "Gd 43%, Sc 32%, O 25%"}, {"frequency_cm-1": 217, "symmetry": "A2", "relative_intensity": null, "raman_active": true, "kinetic_energy": "O 50%, Sc 34%, Gd 16%"}, {"frequency_cm-1": 217, "symmetry": "A1 (∥ c)", "relative_intensity": 5, "raman_active": true, "kinetic_energy": "Gd 67%, O 33%"}, {"frequency_cm-1": 238, "symmetry": "B1 (∥ a)", "relative_intensity": 3, "raman_active": true, "kinetic_energy": "O 78%, Gd 17%"}, {"frequency_cm-1": 256, "symmetry": "A2", "relative_intensity": null, "raman_active": true, "kinetic_energy": "O 86%"}, {"frequency_cm-1": 261, "symmetry": "B2 (∥ b)", "relative_intensity": 0, "raman_active": true, "kinetic_energy": "O 57%, Sc 27%, Gd 16%"}, {"frequency_cm-1": 279, "symmetry": "A1 (∥ c)", "relative_intensity": 37, "raman_active": true, "kinetic_energy": "O 85%"}, {"frequency_cm-1": 287, "symmetry": "B1 (∥ a)", "relative_intensity": 62, "raman_active": true, "kinetic_energy": "O 82%"}, {"frequency_cm-1": 292, "symmetry": "B1 (∥ a)", "relative_intensity": 0, "raman_active": true, "kinetic_energy": "O 96%"}, {"frequency_cm-1": 293, "symmetry": "A1 (∥ c)", "relative_intensity": 13, "raman_active": true, "kinetic_energy": "O 91%"}, {"frequency_cm-1": 309, "symmetry": "A1 (∥ c)", "relative_intensity": 32, "raman_active": true, "kinetic_energy": "Sc 52%, O 44%"}, {"frequency_cm-1": 310, "symmetry": "A2", "relative_intensity": null, "raman_active": true, "kinetic_energy": "O 97%"}, {"frequency_cm-1": 317, "symmetry": "B2 (∥ b)", "relative_intensity": 0, "raman_active": true, "kinetic_energy": "O 86%"}, {"frequency_cm-1": 324, "symmetry": "B2 (∥ b)", "relative_intensity": 100, "raman_active": true, "kinetic_energy": "O 61%, Sc 31%"}, {"frequency_cm-1": 333, "symmetry": "A1 (∥ c)", "relative_intensity": 18, "raman_active": true, "kinetic_energy": "O 75%, Sc 21%"}, {"frequency_cm-1": 338, "symmetry": "B1 (∥ a)", "relative_intensity": 33, "raman_active": true, "kinetic_energy": "O 93%"}, {"frequency_cm-1": 355, "symmetry": "A2", "relative_intensity": null, "raman_active": true, "kinetic_energy": "O 96%"}, {"frequency_cm-1": 357, "symmetry": "B1 (∥ a)", "relative_intensity": 2, "raman_active": true, "kinetic_energy": "O 96%"}, {"frequency_cm-1": 369, "symmetry": "A2", "relative_intensity": null, "raman_active": true, "kinetic_energy": "O 94%"}, {"frequency_cm-1": 385, "symmetry": "B1 (∥ a)", "relative_intensity": 2, "raman_active": true, "kinetic_energy": "O 98%"}, {"frequency_cm-1": 396, "symmetry": "A1 (∥ c)", "relative_intensity": 27, "raman_active": true, "kinetic_energy": "O 96%"}, {"frequency_cm-1": 400, "symmetry": "A2", "relative_intensity": null, "raman_active": true, "kinetic_energy": "O 96%"}, {"frequency_cm-1": 404, "symmetry": "B2 (∥ b)", "relative_intensity": 5, "raman_active": true, "kinetic_energy": "O 87%"}, {"frequency_cm-1": 406, "symmetry": "A1 (∥ c)", "relative_intensity": 15, "raman_active": true, "kinetic_energy": "O 86%"}, {"frequency_cm-1": 415, "symmetry": "B2 (∥ b)", "relative_intensity": 19, "raman_active": true, "kinetic_energy": "O 78%, Sc 21%"}, {"frequency_cm-1": 431, "symmetry": "B2 (∥ b)", "relative_intensity": 0, "raman_active": true, "kinetic_energy": "O 81%, Sc 16%"}, {"frequency_cm-1": 431, "symmetry": "A1 (∥ c)", "relative_intensity": 17, "raman_active": true, "kinetic_energy": "O 76%, Sc 22%"}, {"frequency_cm-1": 451, "symmetry": "B2 (∥ b)", "relative_intensity": 10, "raman_active": true, "kinetic_energy": "O 99%"}, {"frequency_cm-1": 489, "symmetry": "A1 (∥ c)", "relative_intensity": 7, "raman_active": true, "kinetic_energy": "O 94%"}, {"frequency_cm-1": 491, "symmetry": "B1 (∥ a)", "relative_intensity": 18, "raman_active": true, "kinetic_energy": "O 74%, Sc 26%", "motion": "stretches Sc–O"}, {"frequency_cm-1": 502, "symmetry": "B2 (∥ b)", "relative_intensity": 2, "raman_active": true, "kinetic_energy": "O 94%"}, {"frequency_cm-1": 511, "symmetry": "A2", "relative_intensity": null, "raman_active": true, "kinetic_energy": "O 93%"}, {"frequency_cm-1": 530, "symmetry": "B2 (∥ b)", "relative_intensity": 0, "raman_active": true, "kinetic_energy": "O 90%"}, {"frequency_cm-1": 554, "symmetry": "A1 (∥ c)", "relative_intensity": 16, "raman_active": true, "kinetic_energy": "O 94%"}, {"frequency_cm-1": 557, "symmetry": "B1 (∥ a)", "relative_intensity": 24, "raman_active": true, "kinetic_energy": "O 96%"}, {"frequency_cm-1": 590, "symmetry": "A2", "relative_intensity": null, "raman_active": true, "kinetic_energy": "O 83%, Sc 16%", "motion": "stretches Sc–O"}, {"frequency_cm-1": 591, "symmetry": "B2 (∥ b)", "relative_intensity": 0, "raman_active": true, "kinetic_energy": "O 99%"}, {"frequency_cm-1": 621, "symmetry": "A1 (∥ c)", "relative_intensity": 0, "raman_active": true, "kinetic_energy": "O 90%", "motion": "stretches Sc–O"}, {"frequency_cm-1": 642, "symmetry": "B2 (∥ b)", "relative_intensity": 12, "raman_active": true, "kinetic_energy": "O 95%", "motion": "stretches Sc–O"}]}, "ground_state": {"method": "r²SCAN", "program": "dft", "energy_above_hull_meV_per_atom": 58, "magnetic_order": "antiferromagnetic", "kind_of_order_is_decided_in_this_method": false}, "notes_on_the_results": {"notes": ["The Born charges, as means over directions and each element's atoms, are 3.90 for Gd, 3.47 for Sc and −2.53 for O. A line's dipole needn't follow from the mean Born charges, since their principal values run from −3.29 to −1.85 for O.", "The remaining notes are on the crystal's structure and ground state.", "The crystal lies 58 meV per atom above another structure of this formula, one built by analogy with a form of Ho₃ScO₆, in space group R-3.", "The magnetic order is undecided, since the lowest states are too close to rank with confidence.", "The gap depends on the order: in r²SCAN and on the same k-points, another state, with a net moment of 7.0 μB per formula unit, has a gap that is 0.08 eV narrower."]}, "run_times": {"this_property": ["r²SCAN finite-difference Γ-point phonons with their ground state (20 atoms, 36 k-points, spin-polarised): 11 min on 16 vCPUs (AMD EPYC).", "r²SCAN single point with Berry-phase polarisation, 35 runs (20 atoms, 4×4×4 k-mesh, spin-polarised): 13 to 63 s each on 16 vCPUs, summing to 17 min.", "HSE06 single point (20 atoms, 8 k-points, spin-polarised): 34 s on 16 vCPUs (AMD EPYC).", "HSE06 DFPT permittivity and Born charges with their ground state (20 atoms, 8 k-points, further k-points of its own for the field's response, spin-polarised): 5.7 min on 16 vCPUs (AMD EPYC).", "Together these used 9.0 vCPU-hours."]}}